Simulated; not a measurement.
{"formula": "Rb2Hg(CN)4", "space_group": "Fd-3m", "property": "orbital make-up of the electronic states", "method": {"name": "r²SCAN+rVV10, with Löwdin's projections of the states", "program": "our DFT code", "known_error": "In our tests on 61 crystals, our DFT code and VASP agreed within 0.05 eV on a centre and 1 point on a share nine times in ten, but another choice of orbitals often changes a share by 10 to 60% of itself, and typically moves a centre by 0.1 eV, or by 0.3 for an early metal's d and 0.7 for a metal's p."}, "notes": ["Our DFT code projects the states on free atoms' orbitals, made orthogonal by Löwdin's method, and our own script averages over energy, so counts and shares are approximate.", "A shell's centre is the mean energy of the middle 80% of its filled states, over all its element's atoms, and its marks are the means around their 10% and 90% points. Its count includes its share of the bonds, so a formally empty shell has one too.", "What a shell has below the lowest energy that is counted, as in the 2s bands of N, O and F, is left out, so its count can be short.", "Energies are from the valence-band top, and states are counted down to −12 eV, or −17 for Rb 4p and Hg 5d. A shell may have gaps between its marks, so its centre is a mean and needn't be a level. Weight in a distant band can pull a mark far out, and the centre too.", "The shares of the highest filled and the lowest empty state are means over any states that are degenerate with them. Those within 0.3 eV can differ, since a flatter band nearby can outweigh that state.", "The rest of the states lies in shells that aren't named, such as most elements' outer s, or in no orbital, as between the atoms. Most metals' empty p shells aren't projected on, so their neighbours' counts and shares take in part of that weight.", "These states are calculated without spin–orbit coupling, which would split Hg 5d and Rb 4p.", "The remaining notes are on the crystal's structure and ground state.", "The gap in r²SCAN+rVV10 is typically 20 to 30% too narrow, by our tests."], "caution": "The crystal's structure or ground state is in some doubt; see the notes after the results.", "structure": {"origin_choice": 2, "cell": {"a": 13.108}, "sites": [["Rb", "16c", 0, 0, 0], ["Hg", "8b", 0.375, 0.375, 0.375], ["C", "32e", 0.2785, 0.2785, 0.2785], ["N", "32e", 0.2274, 0.2274, 0.2274]], "relaxed_in": "r²SCAN+rVV10", "starting_structure": "a calculated one from the Materials Cloud three-dimensional crystals database, as copied in the data set Massive Atomic Diversity"}, "values": {"filled_shells": {"Rb 4p": {"electrons_per_atom": 6.0, "centre_eV": -7.85, "lower_mark_eV": -7.9, "upper_mark_eV": -7.7}, "Hg 5d": {"electrons_per_atom": 9.8, "centre_eV": -4.67, "lower_mark_eV": -5.9, "upper_mark_eV": -1.2}, "C 2p": {"electrons_per_atom": 2.6, "centre_eV": -1.88, "lower_mark_eV": -5.8, "upper_mark_eV": -0.2}, "N 2p": {"electrons_per_atom": 3.6, "centre_eV": -1.74, "lower_mark_eV": -3.3, "upper_mark_eV": -0.6}}, "shares_within_0.3_eV_of_the_valence_band_top_percent": {"C 2p": 28, "N 2p": 25, "Hg 5d": 17, "the rest": 30}, "shares_within_0.3_eV_of_the_conduction_band_bottom_percent": {"C 2p": 44, "N 2p": 30, "Hg 5d": 1, "the rest": 24}, "shares_of_the_highest_filled_state_percent": {"C 2p": 28, "N 2p": 26, "Hg 5d": 17, "the rest": 30}, "shares_of_the_lowest_empty_state_percent": {"C 2p": 46, "N 2p": 32, "Hg 5d": 2, "the rest": 20}}, "ground_state": {"method": "r²SCAN+rVV10", "program": "our DFT code", "energy_above_hull_meV_per_atom": 289, "magnetic_order": "none"}, "notes_on_the_results": {"notes": ["The highest energy at which Rb 4p holds most of the states is −7.70 eV, and the next band begins 1.70 eV above that.", "The remaining notes are on the crystal's structure and ground state.", "Another structure of this formula, one from the Materials Project in space group R-3c, lies 5 meV per atom below the crystal."]}, "run_times": {"this_property": ["Our DFT code, r²SCAN+rVV10 single point with density of states (22 atoms, 4×4×4 k-mesh, 8×8×8 k-mesh for the density of states): 20 s on 16 vCPUs (AMD EPYC)."]}}